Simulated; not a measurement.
{"formula": "Zr8Sn", "space_group": "I4/mmm", "property": "optical response and colour of a metal", "method": {"name": "r²SCAN", "program": "dft", "known_error": "In our tests on 21 metals, its reflectance near 633 nm missed the measured one by 4 percentage points in the median, but by 19 to 28 in copper, TiN and AuAl₂, and in an earlier test by 38 in VN."}, "notes": ["The spectrum is that of independent particles, without local fields or spin–orbit coupling. The free electrons' damping isn't calculated, but taken as 0.1 eV. The transitions between bands are smeared by 0.1 eV, and their lifetimes, which would smooth peaks and dips, are left out.", "A reflectance is a flat surface's at normal incidence, and the colour is that of its mirror reflection in daylight. They and ε are means over polarisations. The film is free-standing and has that mean ε, and the sunlight is AM1.5G. The sphere is far smaller than the wavelength, and a value for a range is a mean over photon energy.", "The lowest plasmon is taken as the first energy at which ε₁ rises through zero with an ε₂ under 2, or under 5 if that zero is sharp. The strongest peak of energy loss can lie far higher. Over 8 eV ε₁ often grazes zero, so the plasmon can be many eV wide, and another zero could have counted. Its energy hasn't been tested against measurement."], "structure": {"cell": {"a": 9.738, "c": 4.348}, "sites": [["Zr", "8h", 0.3351, 0.3351, 0], ["Zr", "8i", 0.332, 0, 0], ["Sn", "2a", 0, 0, 0]], "relaxed_in": "r²SCAN", "starting_structure": "a calculated one from the Alexandria database"}, "values": {"unscreened_plasma_energy_of_free_electrons_eV": 3.05, "least_unscreened_plasma_energy_over_polarisations_eV": 2.91, "polarisation_of_plasmon_and_onset": "none, as they are those of the mean ε", "lowest_plasmon_eV": 16.33, "interband_onset_eV": null, "reflectance_percent": {"450 nm": 53, "550 nm": 56, "633 nm": 57, "650 nm": 58}, "permittivity_at_633_nm": {"ε1": -3.7, "ε2": 20}, "interband_ε2": {"0.5 eV": 110, "0.75 eV": 78, "1 eV": 61, "1.25 eV": 35, "1.5 eV": 28, "2 eV": 20, "3 eV": 17, "5 eV": 7.5}, "plasmonic_quality_−ε1/ε2_at_633_nm": 0.18, "colour_CIELAB": {"L*": 80, "a*": 0, "b*": 2, "C*": 2}, "sunlight_absorbed_by_an_opaque_piece_percent": 37, "daylight_through_a_10_nm_film_percent": 22, "width_of_hyperbolic_range_eV": 0.0, "absorption_of_a_small_sphere_in_water_um2_per_um3": {"400 to 700 nm": 14, "700 to 1350 nm": 4.3}, "mean_interband_ε2_from_800_to_2500_nm": 59}, "ground_state": {"method": "r²SCAN", "program": "dft", "energy_above_hull_meV_per_atom": 33, "magnetic_order": "none"}, "notes_on_the_results": {"notes": ["The free electrons' plasma energy is 3.05 eV (3.1 across c and 2.9 along c). The mean ε₁ first rises through zero at 0.36 eV, but with an ε₂ of 138 that is too damped to count as a plasmon. The lowest zero that is sharp, or has little loss, is the plasmon at 16.33 eV.", "The mean ε₂ of the transitions between bands is already over 1 at 0.3 eV, the lowest energy that is looked at, so no onset is given. A clear window, in which it stays under 1 just above the plasmon, is looked for only where the plasmon lies under 5 eV.", "At 633 nm, depending on the polarisation, it reflects 59% across c and 53% along c, a contrast of 6 points.", "The absorption of a small sphere of it in water has no strong, clear peak between 0.5 and 5 eV, but rises to 71 μm² per μm³ by 5 eV. The sphere's plasmon needs ε₁ near −3.5 and a small ε₂.", "From 0.3 eV, the lowest energy that is looked at, to 0.72 eV, ε₁ is negative for one polarisation and positive for another, and that is the widest of several such stretches. But to count as hyperbolic it has to be larger in size than ε₂ in both, and no such range is 0.05 eV wide. Within that stretch it comes nearest at 0.49 eV, where ε is −12 + 121i across c and 10 + 115i along c."]}, "run_times": {"this_property": ["r²SCAN single point with independent-particle optics (9 atoms, 320 k-points, 80-point k-mesh for the optics, 155 bands, k·p interpolation between the k-points): 69 s on 4 vCPUs (AMD EPYC)."]}}